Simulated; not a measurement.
{"material": "amorphous SiO₂/largely crystalline HfO₂ with an oxide layer of 50% B and 50% Sc, at 10.9×10¹⁴ cations/cm²", "family": "thinner and thicker dipole layers between amorphous silica and largely crystalline hafnia", "design": {"dopant": "Sc", "codopant": "B", "share": 50, "cations": 12}, "added_cations_1e14_per_cm2": {"B": 5.44, "Sc": 5.44}, "method": "Learned potentials made this structure. NEP89 quenched the two films, and PET-MAD relaxed them, and then, with every mass set to 25 u, melted the middle of the stack at 5000 K, held it at 3200 K for 4.5 ps, cooled it to 1400 K in 9 ps and then to 100 K, and relaxed it. r²SCAN at 500 eV (PAW, Γ point, dipole correction) then relaxed it for up to 12 steps, towards 0.12 eV/Å. Atoms tagged 0 stayed where the potentials put them, and those tagged 2 moved as one body. The undoped stacks' and crystalline oxides' values were calculated beforehand in the DFT code, with the same PAW files. A threshold shift is the vacuum step of a blank, which is the same stack with a layer of HfO₂, less this stack's. The blank's layer has as many cations as this one. What HSE06 adds to the blank is taken from a blank with eight. No cell was tested for whether bonds still join the silica to the hafnia.", "check_against_measurements": "At this dose the method failed its check. With La, Al and Y, mean shifts from the blank were 0.37 V off, where predicting no shift gives 0.29, though the three came out in the measured order. From the stack with no layer, which wasn't the check's zero, they were 0.20 V off. The measured values were interpolated or scaled from other doses, and the other elements and quantities are unchecked at this one. No measured shift was compared for B. Measured with Sc alone, in other stacks: −0.05 V for a whole film of its oxide, with fixed charge taken out (Adachi et al., ECS Transactions 11(4), 157, 2007).", "limits": "There is no silicon channel, gate metal or fixed charge, and the layer was put at the interface by hand. The potentials have no explicit long-range electrostatics. PET-MAD's energies favour large dipoles more than r²SCAN's do, so it probably exaggerates differences between layers. The slab's free faces can set its gap. The melt's height is fixed by an assumed volume for each oxide, which the added thickness mostly repeats.", "note": "This is one small glass. Its step scatters from glass to glass by 0.6 to 1.2 V, depending on the layer, so only the mean of many is a prediction. A state's shares are as the DFT code divides it among the atoms, and another division would give other shares.", "zero_of_the_shifts": "The blank only adds HfO₂ to HfO₂, which should shift nothing, yet its vacuum step lies 0.41 ± 0.05 V from that of the stack with no layer, for an unknown cause. So the zero of these shifts is unsure by about that much, and those from the blank were mostly more negative than the measured ones. This layer's mean shift is negative from the blank and positive from the stack with no layer, so the calculation doesn't show which way it moves a threshold.", "threshold_shift_of_all_cells_V": {"mean": -0.246, "standard_error": 0.081, "cells": 127, "mean_from_the_stack_with_no_layer": 0.161}, "r2SCAN": {"vacuum_step_hafnia_less_silica_eV": -0.846, "slab_gap_eV": 4.41, "highest_filled_state_shares": {"Si": 0.0, "O": 0.93, "Hf": 0.04, "B": 0.01, "Sc": 0.02}, "lowest_empty_state_shares": {"Si": 0.0, "O": 0.44, "Hf": 0.56, "B": 0.0, "Sc": 0.0}, "threshold_shift_V": -0.952, "largest_force_left_eV_per_angstrom": 0.113, "dopants": {"B": {"effective_coordination_number": 2.97, "oxygen_bond_angstrom": 1.373, "share_of_its_oxygens_on_Si": 0.19, "share_of_its_oxygens_on_Hf": 0.56}, "Sc": {"effective_coordination_number": 4.79, "oxygen_bond_angstrom": 2.059, "share_of_its_oxygens_on_Si": 0.08, "share_of_its_oxygens_on_Hf": 0.79}}, "Si_O_Si_bridges": 45, "oxygens_on_one_Si": 6, "O_O_bonds": 0}, "structure_from_the_learned_potentials": {"cell_angstrom": [10.5, 10.5, 30.0], "elements": "Si O Si O O O O Si Si Si O Si Si O O O O O Si O O O Si Si O O Si O O Si Si O Si O O O O O Si O O Si O O O O O Si Si O O O O Si Si O O O O O O Si Si O O O O Si O Si O O O Hf Hf O Hf Hf O Hf Hf O O O O O O O O O Hf Hf Hf O O O O O O O Hf Hf Hf Hf O O O O Hf O O O Hf O O Hf O O O O O Hf O O O O O Hf O O O O Hf O Hf Hf Hf Hf O O O O O Hf O O O B O O O O Sc O Sc Sc O O O O O B O O B B O Sc Sc O Sc O B B", "tags": "111110010000110110011101010101100001001110000101001011000001110010111011222111211211211111222111121211121212111112122212112122121112111112111221111111111111111111111111111111", "positions_angstrom": [[6.614, 6.599, 9.791], [9.883, 8.217, 11.181], [1.95, 5.454, 11.896], [2.822, 9.182, 11.634], [7.23, 0.352, 9.795], [4.228, 0.771, 5.993], [3.615, 0.023, 8.347], [0.161, 5.148, 9.558], [8.544, 1.323, 6.108], [1.654, 8.799, 6.613], [7.317, 7.693, 6.09], [6.32, 3.353, 6.145], [8.026, 4.094, 10.646], [7.088, 2.988, 9.996], [10.498, 6.438, 8.534], [7.06, 5.401, 10.843], [9.207, 4.452, 9.628], [3.289, 8.769, 6.444], [4.272, 9.977, 6.962], [5.018, 6.757, 9.534], [0.581, 10.479, 12.187], [9.645, 5.284, 13.201], [1.027, 1.058, 5.824], [5.718, 2.906, 9.139], [3.034, 5.487, 8.01], [5.778, 1.364, 12.023], [7.544, 6.204, 6.732], [0.595, 5.635, 11.008], [8.376, 9.32, 7.973], [4.499, 1.182, 12.992], [5.855, 0.587, 10.571], [3.107, 3.1, 7.119], [0.102, 6.146, 6.954], [7.594, 2.522, 5.56], [7.888, 10.376, 5.693], [8.372, 9.734, 12.159], [9.104, 5.886, 6.425], [1.35, 9.315, 8.154], [2.068, 0.104, 11.539], [9.75, 0.115, 9.942], [1.971, 4.051, 12.657], [2.081, 4.222, 7.654], [1.308, 1.248, 7.43], [0.946, 4.78, 6.647], [2.177, 1.953, 5.046], [2.923, 1.212, 12.391], [8.712, 1.345, 7.753], [4.39, 8.93, 12.042], [7.343, 9.203, 6.693], [6.665, 4.953, 6.152], [5.181, 9.65, 10.819], [1.139, 9.95, 5.566], [4.916, 7.502, 12.421], [3.937, 5.543, 9.395], [8.544, 0.18, 8.877], [5.803, 9.532, 7.085], [6.145, 2.661, 7.623], [0.892, 7.412, 6.304], [7.179, 6.339, 8.311], [4.343, 2.334, 14.062], [1.212, 3.988, 9.022], [9.832, 9.86, 11.374], [2.012, 0.276, 8.541], [4.918, 3.121, 5.308], [3.122, 5.563, 10.768], [10.025, 1.533, 5.464], [1.863, 0.715, 10.067], [8.333, 8.124, 11.731], [4.96, 1.606, 9.686], [3.613, 2.255, 5.819], [4.83, 4.2, 9.349], [7.295, 7.871, 10.523], [1.994, 9.635, 23.105], [9.0, 7.964, 24.236], [0.26, 5.527, 22.627], [2.104, 4.505, 18.424], [8.994, 2.658, 22.021], [4.421, 9.403, 15.452], [9.009, 4.538, 23.133], [1.946, 7.776, 16.641], [5.387, 7.823, 20.418], [7.25, 6.719, 24.363], [4.626, 10.04, 13.348], [7.131, 1.012, 21.774], [5.498, 1.572, 23.81], [3.71, 6.353, 20.709], [7.195, 8.81, 20.794], [4.263, 4.09, 17.615], [6.227, 2.272, 16.117], [0.38, 8.93, 20.797], [3.741, 0.236, 23.643], [7.242, 0.236, 23.654], [5.497, 7.972, 24.229], [3.614, 8.945, 20.661], [3.739, 3.649, 21.479], [0.944, 9.464, 16.537], [2.136, 2.013, 20.14], [3.752, 9.158, 24.946], [9.0, 9.829, 19.466], [9.0, 1.568, 23.826], [0.199, 0.383, 19.872], [1.592, 0.694, 16.977], [3.731, 0.349, 19.79], [3.76, 5.53, 22.626], [7.193, 6.04, 16.762], [1.999, 1.572, 23.808], [7.347, 6.178, 20.69], [1.989, 7.065, 22.429], [7.573, 5.643, 18.68], [3.76, 0.992, 21.812], [8.86, 1.839, 20.046], [5.206, 1.993, 19.998], [1.961, 2.648, 22.064], [5.51, 4.544, 23.123], [5.458, 9.852, 19.34], [0.239, 0.234, 23.653], [5.49, 7.064, 22.423], [3.75, 6.717, 24.366], [5.634, 7.798, 15.167], [0.246, 9.154, 24.954], [5.238, 5.066, 15.263], [7.205, 0.211, 19.858], [7.239, 9.157, 24.954], [3.832, 8.475, 17.086], [2.009, 4.542, 23.124], [0.25, 6.713, 24.372], [2.486, 3.381, 15.682], [7.265, 5.528, 22.625], [0.235, 3.622, 21.599], [9.026, 2.945, 16.006], [0.062, 1.472, 18.092], [5.499, 9.637, 23.094], [4.133, 2.472, 16.168], [0.377, 6.23, 20.726], [8.803, 2.611, 18.116], [9.046, 7.959, 20.506], [5.512, 2.602, 21.993], [1.996, 7.967, 24.234], [7.362, 1.028, 17.854], [3.14, 6.0, 16.813], [0.24, 1.098, 21.808], [9.003, 7.061, 22.428], [8.994, 9.631, 23.108], [2.026, 7.743, 20.475], [1.057, 6.789, 15.109], [10.113, 3.01, 13.826], [1.517, 7.279, 18.57], [1.958, 7.193, 14.175], [5.879, 10.481, 16.283], [7.136, 3.788, 17.992], [8.056, 7.141, 12.998], [5.748, 6.811, 18.748], [6.98, 4.25, 15.898], [8.681, 3.47, 12.003], [3.585, 3.234, 19.36], [1.973, 2.659, 13.981], [2.111, 6.686, 12.92], [1.911, 10.215, 18.958], [2.839, 8.185, 14.633], [9.396, 4.372, 18.794], [7.246, 3.581, 21.606], [3.083, 4.864, 17.514], [3.173, 0.62, 15.608], [9.152, 6.961, 18.791], [6.52, 1.066, 16.744], [9.478, 3.923, 13.014], [3.484, 1.566, 17.947], [5.156, 6.633, 16.782], [0.381, 5.613, 18.873], [0.509, 1.638, 15.383], [5.782, 6.377, 13.851], [7.479, 5.166, 14.044], [8.448, 5.877, 13.44], [9.99, 2.504, 15.152]]}, "structure_after_r2SCAN": {"cell_angstrom": [10.5, 10.5, 30.0], "elements": "Si O Si O O O O Si Si Si O Si Si O O O O O Si O O O Si Si O O Si O O Si Si O Si O O O O O Si O O Si O O O O O Si Si O O O O Si Si O O O O O O Si Si O O O O Si O Si O O O Hf Hf O Hf Hf O Hf Hf O O O O O O O O O Hf Hf Hf O O O O O O O Hf Hf Hf Hf O O O O Hf O O O Hf O O Hf O O O O O Hf O O O O O Hf O O O O Hf O Hf Hf Hf Hf O O O O O Hf O O O B O O O O Sc O Sc Sc O O O O O B O O B B O Sc Sc O Sc O B B", "tags": "111110010000110110011101010101100001001110000101001011000001110010111011222111211211211111222111121211121212111112122212112122121112111112111221111111111111111111111111111111", "positions_angstrom": [[6.603, 6.631, 9.788], [9.831, 8.263, 11.261], [1.91, 5.461, 11.933], [2.771, 9.262, 11.64], [7.222, 0.372, 9.794], [4.228, 0.771, 5.993], [3.615, 0.023, 8.347], [0.157, 5.146, 9.563], [8.544, 1.323, 6.108], [1.654, 8.799, 6.613], [7.317, 7.693, 6.09], [6.32, 3.353, 6.145], [8.018, 4.136, 10.652], [7.076, 3.027, 10.008], [10.498, 6.438, 8.534], [7.073, 5.453, 10.836], [9.206, 4.441, 9.622], [3.289, 8.769, 6.444], [4.272, 9.977, 6.962], [5.003, 6.762, 9.545], [0.543, 10.575, 12.191], [9.487, 5.454, 13.163], [1.027, 1.058, 5.824], [5.712, 2.926, 9.145], [3.034, 5.487, 8.01], [5.74, 1.418, 12.048], [7.544, 6.204, 6.732], [0.568, 5.635, 11.018], [8.376, 9.32, 7.973], [4.451, 1.256, 13.014], [5.855, 0.624, 10.6], [3.107, 3.1, 7.119], [0.102, 6.146, 6.954], [7.594, 2.522, 5.56], [7.888, 10.376, 5.693], [8.318, 9.837, 12.142], [9.104, 5.886, 6.425], [1.35, 9.315, 8.154], [2.035, 0.193, 11.54], [9.749, 0.111, 9.936], [1.91, 4.052, 12.678], [2.081, 4.222, 7.654], [1.308, 1.248, 7.43], [0.946, 4.78, 6.647], [2.177, 1.953, 5.046], [2.895, 1.303, 12.374], [8.712, 1.345, 7.753], [4.326, 9.014, 12.084], [7.343, 9.203, 6.693], [6.665, 4.953, 6.152], [5.169, 9.698, 10.876], [1.139, 9.95, 5.566], [4.838, 7.588, 12.481], [3.913, 5.55, 9.422], [8.544, 0.18, 8.877], [5.803, 9.532, 7.085], [6.145, 2.661, 7.623], [0.892, 7.412, 6.304], [7.179, 6.339, 8.311], [4.312, 2.31, 14.169], [1.212, 3.992, 9.021], [9.801, 9.911, 11.399], [2.012, 0.276, 8.541], [4.918, 3.121, 5.308], [3.087, 5.582, 10.793], [10.025, 1.533, 5.464], [1.844, 0.757, 10.049], [8.255, 8.218, 11.75], [4.963, 1.619, 9.687], [3.613, 2.255, 5.819], [4.805, 4.206, 9.363], [7.263, 7.925, 10.512], [1.626, 9.708, 23.23], [8.632, 8.036, 24.361], [-0.108, 5.6, 22.752], [1.803, 4.599, 18.457], [8.628, 2.733, 22.157], [4.085, 9.56, 15.512], [8.641, 4.61, 23.258], [1.694, 7.833, 16.732], [5.095, 7.907, 20.559], [6.882, 6.791, 24.488], [4.524, 10.115, 13.391], [6.775, 1.087, 21.893], [5.13, 1.644, 23.935], [3.353, 6.419, 20.826], [6.898, 8.898, 20.934], [3.977, 4.107, 17.712], [6.054, 2.496, 16.243], [0.09, 9.032, 20.938], [3.373, 0.308, 23.768], [6.874, 0.308, 23.779], [5.129, 8.044, 24.354], [3.302, 9.018, 20.784], [3.362, 3.726, 21.593], [0.682, 9.515, 16.602], [1.737, 2.083, 20.253], [3.384, 9.23, 25.071], [8.705, 9.918, 19.6], [8.632, 1.64, 23.951], [-0.088, 0.482, 20.002], [1.276, 0.753, 17.092], [3.419, 0.41, 19.906], [3.392, 5.603, 22.751], [6.98, 6.217, 16.936], [1.631, 1.644, 23.933], [6.932, 6.253, 20.83], [1.621, 7.137, 22.554], [7.267, 5.75, 18.849], [3.389, 1.064, 21.929], [8.518, 1.928, 20.167], [4.818, 2.084, 20.11], [1.592, 2.724, 22.195], [5.142, 4.617, 23.248], [5.159, 9.934, 19.477], [-0.129, 0.306, 23.778], [5.122, 7.136, 22.548], [3.382, 6.789, 24.491], [5.458, 8.081, 15.319], [-0.122, 9.226, 25.079], [5.098, 5.363, 15.365], [6.914, 0.285, 19.986], [6.871, 9.229, 25.079], [3.523, 8.646, 17.152], [1.641, 4.614, 23.249], [-0.118, 6.785, 24.497], [2.448, 3.517, 15.643], [6.897, 5.6, 22.75], [-0.132, 3.702, 21.731], [8.828, 3.179, 16.154], [-0.274, 1.512, 18.196], [5.131, 9.709, 23.219], [3.939, 2.441, 16.27], [0.054, 6.321, 20.848], [8.522, 2.722, 18.25], [8.774, 8.077, 20.654], [5.135, 2.676, 22.115], [1.628, 8.04, 24.359], [7.079, 1.129, 17.961], [2.961, 6.117, 16.968], [-0.128, 1.182, 21.943], [8.635, 7.133, 22.553], [8.626, 9.704, 23.233], [1.726, 7.806, 20.592], [0.906, 6.824, 15.144], [9.948, 3.24, 13.982], [1.212, 7.369, 18.659], [1.82, 7.222, 14.219], [5.33, 10.851, 16.465], [6.865, 3.925, 18.122], [7.912, 7.304, 13.051], [5.441, 6.932, 18.871], [6.795, 4.453, 16.026], [8.635, 3.554, 12.042], [3.193, 3.29, 19.448], [1.827, 2.683, 14.075], [2.024, 6.695, 12.972], [1.597, 10.279, 19.078], [2.651, 8.266, 14.672], [9.106, 4.453, 18.989], [6.875, 3.651, 21.738], [2.85, 4.943, 17.607], [2.774, 0.757, 15.589], [8.848, 7.053, 18.966], [6.223, 1.284, 16.893], [9.357, 4.081, 13.073], [3.112, 1.618, 18.036], [4.942, 6.835, 16.887], [0.072, 5.708, 18.994], [0.302, 1.866, 15.554], [5.724, 6.649, 14.009], [7.394, 5.371, 14.206], [8.32, 6.04, 13.503], [9.804, 2.75, 15.307]]}, "run_times": ["melt and quench of 2 cells with the learned potential PET-MAD, 64 runs (174 atoms): 3,039 to 5,379 s each on 4 vCPUs (AMD EPYC).", "r²SCAN relaxation, 127 runs (174 atoms): 98 to 826 s each on 16 vCPUs (AMD EPYC, Intel Xeon).", "HSE06 single point, 4 runs (174 atoms): 584 to 919 s each on 16 vCPUs (AMD EPYC, Intel Xeon)."]}